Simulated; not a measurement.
{"formula": "Cs2CuMoS4", "space_group": "Fddd", "property": "band gap", "method": {"name": "HSE06, without phonons or spin–orbit coupling", "program": "dft", "known_error": "In our one test on a magnet of a 4d or 5d metal HSE06's gap was about 2 eV wider than the measured one, and in 44 magnetic insulators of 3d metals it missed by 0.7 eV on average."}, "notes": ["Whether the gap is direct is judged in the zone of the magnetic cell, which is twice as large as the crystal's primitive cell and folds its bands.", "An atomic sphere holds only a third to three quarters of a 4d or 5d ion's spin.", "The remaining notes are on the crystal's structure and ground state.", "r²SCAN+rVV10 can choose the wrong magnetic order, or give one to a crystal that really has none."], "caution": "Some of these results are doubtful; see the notes after them.", "values": {"band_gap_eV": 1.08, "gap_type": "indirect", "least_direct_gap_eV": 1.21, "sizes_of_the_largest_moments_within_atomic_spheres_μB": {"Mo": 0.58}}, "structure": {"origin_choice": 2, "cell": {"a": 5.512, "b": 14.066, "c": 24.296}, "sites": [["Cs", "16g", 0.125, 0.125, 0.4467], ["Cu", "8a", 0.125, 0.125, 0.125], ["Mo", "8b", 0.125, 0.125, 0.625], ["S", "32h", 0.1188, 0.2829, 0.9272]], "relaxed_in": "r²SCAN+rVV10", "starting_structure": "a calculated one, made by putting other elements into a structure from the Materials Project or the Crystallography Open Database and relaxing it with the learned potential PET-OMat"}, "ground_state": {"method": "r²SCAN+rVV10", "program": "dft", "energy_above_hull_meV_per_atom": 11, "band_gap_eV": 0.18, "magnetic_order": "antiferromagnetic"}, "notes_on_the_results": {"notes": ["HSE06 can hold up moments and open a false gap in a compound of a 4d or 5d metal that is really a metal, as many ruthenates and molybdates are.", "The remaining notes are on the crystal's structure and ground state.", "Calculated moments can open a gap as narrow as this crystal's in one that is really a metal, as r²SCAN's do in TaSe₂, though a real gap may also be wider."]}, "run_times": {"this_property": ["HSE06 single point with band energies, 2 runs (32 atoms, 6 k-points, bands at 7 k-points, spin-polarised): 1.8 to 2.0 min each on 32 vCPUs (Intel Xeon)."]}}